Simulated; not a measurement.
{"formula": "Pt11In5", "space_group": "P2/m", "property": "relaxed structure and formation energy", "method": {"name": "r²SCAN", "program": "our DFT code", "known_error": "On alloys and other crystals with few anions or none in our tests, it missed measured formation enthalpies by 0.05 eV per atom and volumes by 1.5% on average. Its competing phases and elements may have used any of our builds. Put on one zero, their energies agreed within 0.13 meV per atom in nine of ten, but about one magnetic run in fifty ended in another state."}, "notes": ["A learned potential took the relaxation's first steps, and DFT finished it. No distortion of lower symmetry was looked for, except any that an order of spins or orbitals brings, so the crystal may be unstable against one.", "The values with spin–orbit coupling rest on a further run, with no atom moved. All the others leave it out. In our tests on six compounds, our DFT code and VASP differed by 0.01 eV per atom on average in the coupling's effect on the formation energy.", "The hull is built from a list of measured and predicted phases of these elements, in the same method. Most of those were relaxed by a learned potential and then loosely by DFT, which in a few left the potential's cell as it was.", "In our tests the cohesive energies of 22 transition metals missed by 0.4 eV per atom on average, and a compound carries its elements' errors in proportion.", "The states at the Fermi level are averaged over about 0.1 eV.", "A label such as Pt1 counts that element's sites, in the structure's order.", "The formation energy is relative to fcc Pt and tetragonal In.", "Our list of phases has no other structure of this formula, so none was compared.", "The relaxed crystal is itself among the listed phases, one from the Materials Project."], "structure": {"cell": {"a": 5.693, "b": 4.077, "c": 11.4, "beta": 92}, "sites": [["Pt", "1a", 0, 0, 0], ["Pt", "1c", 0, 0, 0.5], ["Pt", "1d", 0.5, 0, 0], ["Pt", "2m", 0.0204, 0, 0.247], ["Pt", "2m", 0.4835, 0, 0.747], ["Pt", "2n", 0.2482, 0.5, 0.8799], ["Pt", "2n", 0.2747, 0.5, 0.3827], ["In", "1g", 0.5, 0, 0.5], ["In", "2n", 0.2126, 0.5, 0.6394], ["In", "2n", 0.257, 0.5, 0.1262]], "relaxed_in": "r²SCAN", "before_relaxation": {"source": "a calculated one from the Materials Project", "space_group": "P2/m", "cell": {"a": 5.699, "b": 4.081, "c": 11.414, "beta": 92}, "sites": [["Pt", "1a", 0, 0, 0], ["Pt", "1c", 0, 0, 0.5], ["Pt", "1d", 0.5, 0, 0], ["Pt", "2m", 0.0185, 0, 0.2469], ["Pt", "2m", 0.4853, 0, 0.7475], ["Pt", "2n", 0.2487, 0.5, 0.8796], ["Pt", "2n", 0.2736, 0.5, 0.3822], ["In", "1g", 0.5, 0, 0.5], ["In", "2n", 0.2141, 0.5, 0.6391], ["In", "2n", 0.2561, 0.5, 0.1259]]}}, "values": {"formation_energy_eV_per_atom": -0.478, "energy_above_hull_meV_per_atom": 18, "cohesive_energy_eV_per_atom": 5.13, "band_gap_eV": 0.0, "states_at_fermi_level_per_eV_per_atom": 0.44, "unenhanced_sommerfeld_coefficient_mJ_per_K2_per_mol_of_atoms": 1.04, "density_g_per_cm3": 17.08, "volume_Å3_per_atom": 16.53, "magnetic_order": "none", "formation_energy_with_spin_orbit_eV_per_atom": -0.441, "band_gap_with_spin_orbit_eV": 0.0, "states_at_fermi_level_with_spin_orbit_per_eV_per_atom": 0.41, "dimensions_of_bonding": 3, "is_polar": false, "nearest_neighbours_Å": {"Pt–In": 2.73, "Pt–Pt": 2.81}, "neighbours": {"Pt1 and Pt3": "8 Pt at 2.81 to 2.88 Å and 4 In at 2.87 to 2.88 Å [cuboctahedron]", "Pt2 and Pt7": "6 In at 2.73 to 2.96 Å and 6 Pt at 2.89 to 2.92 Å [cuboctahedron]", "Pt4 and Pt6": "4 In at 2.74 to 2.87 Å and 8 Pt at 2.81 to 2.91 Å [cuboctahedron]", "Pt5": "5 In (2 at 2.81, 1 at 2.82 and 2 at 2.88 Å) and 7 Pt at 2.82 to 2.90 Å [cuboctahedron]", "In1": "8 Pt (4 at 2.73, 2 at 2.82 and 2 at 2.85 Å) and 4 In at 3.09 Å [cuboctahedron]", "In2": "10 Pt at 2.74 to 2.96 Å and 2 In at 3.09 Å [cuboctahedron]", "In3": "12 Pt at 2.81 to 2.92 Å [cuboctahedron]"}, "lowest_mixture_of_other_formulas": [{"formula": "Pt3In", "space_group": "Pm-3m", "share_of_atoms": 0.583, "formation_energy_eV_per_atom": -0.433, "structure_is_from": "the Materials Project"}, {"formula": "Pt3In2", "space_group": "P6_3/mmc", "share_of_atoms": 0.417, "formation_energy_eV_per_atom": -0.583, "structure_is_from": "the Materials Project"}], "energy_above_that_mixture_meV_per_atom": 18}, "notes_on_the_results": {"notes": ["No lower state came from starting with parallel or opposed spins."]}, "run_times": {"relaxation_and_ground_state": ["Our DFT code, r²SCAN single point, 2 runs (16 atoms): 32 s (120 k-points, light settings) and 44 s (32 k-points, spin-polarised) on 4 vCPUs (Intel Xeon).", "Our DFT code, r²SCAN single point, 11 runs: from 9 s (16 atoms, 144 k-points, light settings) to 42 s (32 atoms, 60 k-points, spin-polarised, light settings) on 16 vCPUs, summing to 3.7 min.", "Our DFT code, r²SCAN relaxation (16 atoms, 168 k-points, 4 steps): 10 s on 16 vCPUs (AMD EPYC).", "Our DFT code, r²SCAN single point with band energies (16 atoms, 168 k-points, bands at 249 k-points): 36 s on 16 vCPUs (Intel Xeon).", "Our DFT code, r²SCAN single point with density of states (16 atoms, 72 k-points, 576-point k-mesh for the density of states): 12 s on 16 vCPUs (AMD EPYC).", "Our DFT code, r²SCAN+SOC single point with density of states (16 atoms, 72 k-points, 576-point k-mesh for the density of states): 2.9 min on 16 vCPUs (Intel Xeon).", "Together these used 2.1 vCPU-hours."]}}